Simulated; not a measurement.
{"step": "Ti(N(CH3)2)3(NH3)(Cp)* → Ti(N(CH3)2)3(NH2)(Cp)* + H*", "abbreviations": {"Cp": "cyclopentadienyl, C5H5"}, "face": "TiN(100)", "about": "Part of a network of reactions for the thermal atomic layer deposition of TiN on itself. The slab was cut from the crystal at rev-vdW-DF2's lattice (a = 4.230 Å), and is 6.4 Å thick, with its lowest 50% of atoms held and N and Ti outermost. In rev-vdW-DF2 it had the lowest surface energy of 6 endings with the film's own formula, of 6 low-index faces that aren't polar, each in its smallest cell. In rev-vdW-DF2's tests of this slab with Cl, CO and an adatom, a finer k-mesh than the energies' moved an energy of adsorption by up to 0.03 eV (1.4%), a wider cell (where the site was the same) by 0.010 eV (0.5%), and more held layers by 0.12 eV (6.2%), where the percentages are of those energies' mean size. Its low work function can bring the program's warning of density in the vacuum, but 7.5 Å more vacuum moved the energies of NH₃, NH₂ and Br by under 0.001 eV (0.1% of their binding). Vibrations are taken on a rigid slab, so by the reduced mass the stretch of a bond to one of its N, other than H's, can be a quarter or more too low.", "method": "Plane-wave PAW DFT in our DFT code. rev-vdW-DF2 made the structures and vibrations, from starts that learned potentials proposed, and r²SCAN+rVV10, optB88-vdW and RPBE are single points on those structures. optB88-vdW is close kin to rev-vdW-DF2, so their agreement shows little, and RPBE has no dispersion, so it binds large fragments too weakly. A star marks what is adsorbed. Each fragment is alone in its cell on a clean face, where a film that grows is crowded and rough. Energies are electronic, with no zero-point energy unless they say so. The slab is Ti60N60, with its lowest 60 atoms held, in a cell of 1.34 nm² by 27.5 Å, with a dipole correction. Its k-mesh is 2×2 shifted for structures and 2×2 shifted for energies, which are extrapolated from a Gaussian smearing of 0.2 eV. Each energy had a search for lower electronic states. rev-vdW-DF2's also tested for a magnet, and the other methods have spin only where it found one. Reactants and products are each at their lowest found, and apart, from runs that aren't among those timed here.", "search": "The learned potential PET-MAD began 36 scans and 80 guesses with the bonds half made, and refined the lowest.", "known_errors": ["Against 9 binding energies of H, O and small molecules on Ru, Rh and Ir, derived from measurements, the mean absolute error was 0.33 eV (29% of the mean size) in rev-vdW-DF2, 0.49 (43%) in r²SCAN+rVV10, 0.33 (29%) in optB88-vdW and 0.29 (25%) in RPBE. In rev-vdW-DF2, all of them were too strong. RPBE's error is mostly that of NH₃ and two alkanes, which it binds too weakly or not at all. In rev-vdW-DF2, 7 differences between them of over 0.2 eV (0.61 on average) were 25% off, and 100% had the right sign. So rev-vdW-DF2 missed our pass mark (0.2 eV and 25%, with differences under 50% off and 85% right in sign). Trends between faces are barely tested. No measured case had a halogen, a precursor or a large ligand, or was on Mo or a compound.", "In all 26 whole reactions that were checked against tabulated enthalpies (of metal halides, carbonyls and RuO₄), all four methods put the way from the gaseous precursor to the film too far uphill, by a mean 1.6 to 1.9 eV a molecule (47% to 57% of the mean size). Their spread doesn't show this error, and how it's shared among the steps is unknown.", "A random 162 steps were searched again on PET-MAD alone, about three times as hard and from another seed. In rev-vdW-DF2 its top was over 0.1 eV lower (about 14% of a typical barrier) in 24, and that much higher in 11. Only 10 of the lower ones were converged saddles that lead to the products, and those were at most 0.5 eV lower.", "As a test of the program alone, VASP made r²SCAN+rVV10 single points on the same structures for 1099 steps of smaller fragments without spin. Its barriers differed from our DFT code's by a mean 0.004 eV (0.6% of their mean size), and by at most 0.03."], "outcome": "Its barrier is unknown, which doesn't show that the step is slow. The search with the potential found no path from these reactants to these products.", "reaction_energy_eV": {"rev-vdW-DF2": 0.4, "r²SCAN+rVV10": 0.27, "optB88-vdW": 0.31, "RPBE": 0.09, "range": "0.31 eV, 116% of their mean size (0.13 eV without RPBE)", "signs": "agree"}, "notes": ["Whatever has over nine atoms other than H is in a wider cell than the rest. Each energy is taken against its own cell's clean slab."], "run_times": ["a search for a fragment's poses with the learned potential PET-MAD (162 atoms): 2,398 s on 16 vCPUs (AMD EPYC).", "a search for a step's saddles with the learned potential PET-MAD (162 atoms): 9,347 s on 16 vCPUs (Intel Xeon)."]}